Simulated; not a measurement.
{"formula": "CdTe", "space_group": "F-43m", "property": "an insulator's quasiparticle gap, as photoemission measures it", "method": {"name": "G₀W₀, starting from the crystal as relaxed in r²SCAN+rVV10", "program": "dft", "settings": {"start": "r²SCAN"}, "as_run": ["G₀W₀ from r²SCAN, by the DFT code, on the structure that r²SCAN+rVV10 relaxed in the DFT code, with the screening's full dependence on frequency and without spin–orbit coupling or phonons."], "by_quantity": ["band gap, least direct gap: G₀W₀ from r²SCAN"], "in_general": "One step of many-body perturbation theory corrects a starting functional's band edges for screened exchange and correlation. Excitons, phonons and spin–orbit coupling, which usually lower absorption edges, are left out. Started from r²SCAN it averaged 0.1 eV above 24 simple solids' measured gaps, and started from HSE06 0.3, scattering by 0.2. From r²SCAN, shallow filled d levels left gaps too narrow, by 1.4 eV in CuCl and 0.5 in ZnO, probably partly because our basis is incomplete. The DFT code calculates the quasiparticle levels. Our own scripts extrapolate them in plane waves and k-points, interpolate the corrections onto the crystal's denser bands, and for heavy atoms may estimate spin–orbit coupling from its effect in r²SCAN."}, "notes": ["G₀W₀ from r²SCAN, by the DFT code, on the structure that r²SCAN+rVV10 relaxed in the DFT code, with the screening's full dependence on frequency and without spin–orbit coupling or phonons."], "values": {"band_gap_by_G₀W₀_from_r²SCAN_in_eV": 1.8, "least_direct_gap_by_G₀W₀_from_r²SCAN_in_eV": 1.8, "excess_of_the_least_direct_gap_over_the_band_gap_by_G₀W₀_from_r²SCAN_in_eV": 0}, "structure": {"cell": {"a": 6.52}, "sites": [["Cd", "4a", 0, 0, 0], ["Te", "4c", 0.25, 0.25, 0.25]], "relaxed_in": "r²SCAN+rVV10", "starting_structure": "a measured one from the Crystallography Open Database"}, "notes_on_the_results": {"notes": ["Band gap by G₀W₀: 1.80 eV, direct, at Γ.", "In r²SCAN without rVV10, G₀W₀'s two edge states lie 1.22 eV apart. With bare exact exchange in place of r²SCAN's exchange and correlation they would lie 6.6 eV apart, so screening takes back 4.8 eV. The quasiparticles' weights Z are 0.77 at the top and 0.79 at the bottom.", "Convergence: 125 k-points, with the screening and the empty bands cut off at 100 eV, give an unconverged 1.67 eV. Extrapolating the mesh, from 64 and 125 points, changes that by +0.07 eV. Extrapolating the basis, by runs with harder PAW files and cutoffs of up to 600 eV on a coarser mesh, changes it by +0.07 eV. The numerical error is about ±0.08 eV, mostly from the k-mesh.", "Spin–orbit coupling narrows r²SCAN's gap by 0.26 eV, and with its effect on each edge G₀W₀ would give about 1.54 eV."], "on_the_method": {"caveats": ["The numerical error is about ±0.08 eV, mostly from the k-mesh."], "uncertainty_of_the_calculation": {"band gap": "0.08 eV"}}}, "run_times": {"this_calculation": ["G₀W₀@r²SCAN quasiparticle energies with their ground state, 5 runs (2 atoms): from 3 s (2×2×2 k-mesh, 175 bands, 100 eV screening cutoff) to 2.6 min (2×2×2 k-mesh, 1,277 bands, 400 eV screening cutoff) on 4 vCPUs (Intel Xeon), summing to 4.0 min.", "G₀W₀@r²SCAN quasiparticle energies with their ground state (2 atoms, 2×2×2 k-mesh, 2,331 bands, 600 eV screening cutoff): 3.6 min on 16 vCPUs (Intel Xeon).", "r²SCAN+rVV10 single point with band energies, 2 runs (2 atoms, 5×5×5 k-mesh): 2 s (bands at 13 k-points) and 2 s (bands at 1 k-point) on 4 vCPUs (Intel Xeon).", "r²SCAN single point, 2 runs (2 atoms): 2 s (5×5×5 k-mesh) and 6 s (8×8×8 k-mesh) on 4 vCPUs (Intel Xeon).", "r²SCAN single point with band energies, 3 runs (2 atoms, 5×5×5 k-mesh): from 2 s (bands at 2 k-points) to 3 s (bands at 47 k-points) on 4 vCPUs (Intel Xeon), summing to 7 s.", "r²SCAN+SOC single point with band energies (2 atoms, 5×5×5 k-mesh, with a search for the band edges over many further k-points): 10 s on 4 vCPUs (Intel Xeon).", "Together these used 75 vCPU-minutes."]}}